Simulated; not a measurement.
{"formula": "Ag4AuZn4", "space_group": "I4/mmm", "property": "plasma frequency and Fermi velocity", "method": {"name": "r²SCAN", "program": "The DFT code and BoltzTraP2 26.3.1", "known_error": "In our tests on 28 metals, its plasma frequencies missed the measured ones by 13% in the median and were mostly too high, most of all in the magnets Fe and FeSn, at 1.7 and 2.6 times the measured."}, "notes": ["BoltzTraP2 interpolated the bands from 6591 irreducible k-points. The sums over the Fermi surface are at 300 K, without spin–orbit coupling. The plasma frequency is Drude's, unscreened. All electrons are taken to have one mean free path λ, which isn't calculated. Correlations that make electrons heavier are left out."], "structure": {"cell": {"a": 8.278, "c": 4.174}, "sites": [["Ag", "8h", 0.3294, 0.3294, 0], ["Au", "2a", 0, 0, 0], ["Zn", "8i", 0.3376, 0, 0]], "relaxed_in": "r²SCAN", "starting_structure": "a calculated one from the Alexandria database"}, "values": {"plasma_frequency_eV": 8.37, "rms_fermi_velocity_1e5_m_per_s": 12.8, "resistivity_times_mean_free_path_1e-16_ohm_m2": 9.25, "lowest_plasma_frequency_eV": 8.22, "highest_plasma_frequency_eV": 8.65, "resistivity_times_mean_free_path_along_best_axis_1e-16_ohm_m2": 8.45, "resistivity_times_mean_free_path_along_worst_axis_1e-16_ohm_m2": 9.72}, "ground_state": {"method": "r²SCAN", "program": "dft", "energy_above_hull_meV_per_atom": 49, "magnetic_order": "none"}, "notes_on_the_results": {"notes": ["The plasma frequency is 8.22 eV in the ab plane and 8.65 along c, with a root mean square of 8.37. On their own k-mesh, these sums have 0.26 states per eV and atom at the Fermi level.", "The resistivity times λ is 9.72 × 10⁻¹⁶ Ω m² in the ab plane and 8.45 along c, with a harmonic mean of 9.25.", "The remaining notes are on the crystal's structure and ground state.", "Another structure of this formula, one from Alexandria in space group I4/mmm too but with its atoms arranged differently, lies 22 meV per atom below the crystal."]}, "run_times": {"this_property": ["r²SCAN single point with band energies (9 atoms, 320 k-points, bands at 78 k-points): 20 s on 4 vCPUs (Intel Xeon).", "r²SCAN single point with band energies, 20 runs (9 atoms, 320 k-points): from 9 s (bands at 150 k-points) to 48 s (bands at 824 k-points) on 16 vCPUs, summing to 6.2 min.", "BoltzTraP2, band interpolation and Boltzmann transport, 5 runs (9 atoms, 5 bands): from 9 s (150 irreducible k-points) to 53 s (2,418 irreducible k-points) on 4 vCPUs (AMD EPYC), summing to 1.7 min.", "BoltzTraP2, band interpolation and Boltzmann transport (9 atoms, 5 bands, 6,591 irreducible k-points): 3.8 min on 32 vCPUs (AMD EPYC).", "Together these used 3.8 vCPU-hours."]}}